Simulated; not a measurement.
{"formula": "Zn3OF4", "space_group": "Cc", "property": "effective masses", "method": {"name": "r²SCAN without spin–orbit coupling or phonons, as the bare bands' conductivity masses, averaged over each edge's carriers at 300 K", "program": "The DFT code and BoltzTraP2 26.3.1", "known_error": "We have no test on bands as narrow as its holes', whose masses depend strongly on the functional, and whose real carriers often hop as small polarons, while in our tests the electrons' masses of 12 semiconductors were 8% off HSE06's."}, "notes": ["A carrier's mass is the harmonic mean over directions.", "The distance to the next band is the least at one k-point, among the states within 0.1 eV of the edge.", "Values are capped at 50 mₑ. A heavier mass is only rough, and the interpolation's noise can make it far too light.", "Coordinates of k are in the reciprocal axes of the conventional cell.", "The remaining notes are on the crystal's structure and ground state.", "The gap of a halide in r²SCAN is typically 25 to 35% too narrow, by our tests."], "structure": {"cell": {"a": 10.22, "b": 5.294, "c": 7.334, "beta": 110.63}, "sites": [["Zn", "4a", 0, 0.0063, 0], ["Zn", "4a", 0.1255, 0.4791, 0.2233], ["Zn", "4a", 0.3392, 0.0053, 0.2684], ["O", "4a", 0.1678, 0.16, 0.1479], ["F", "4a", 0.0631, 0.3505, 0.4464], ["F", "4a", 0.3124, 0.3556, 0.8497], ["F", "4a", 0.3908, 0.1663, 0.5466], ["F", "4a", 0.489, 0.2716, 0.2438]], "relaxed_in": "r²SCAN", "starting_structure": "a calculated one from the Alexandria database"}, "values": {"electron_mass_mₑ": 0.39, "electron_masses_by_direction_mₑ": {"at 11° from the normal to the bc plane": 0.37, "along b": 0.38, "at 11° from c": 0.42}, "electron_density_of_states_mass_mₑ": 0.38, "effective_density_of_conduction_states_at_300_K_per_cm3": 6e+18, "conduction_bottom_at": "Γ", "distance_to_the_next_conduction_band_eV": 3.46, "hole_mass_mₑ": 14, "hole_masses_by_direction_mₑ": {"at 6° from c": 5.7, "at 6° from the normal to the bc plane": 33, "along b": "over 50"}, "hole_density_of_states_mass_mₑ": 14, "effective_density_of_valence_states_at_300_K_per_cm3": 1.3e+21, "valence_top_at": "zone-boundary point k = (1, 0, 0)", "distance_to_the_next_valence_band_eV": 0.04}, "ground_state": {"method": "r²SCAN", "program": "dft", "energy_above_hull_meV_per_atom": 95, "magnetic_order": "none"}, "notes_on_the_results": {"notes": ["Holes, whose edge lies at the zone-boundary point k = (1, 0, 0): 5.72 mₑ at 6° from c, 33.0 at 6° from the normal to the bc plane and 60 along b, with a harmonic mean of 13.5. Their density-of-states mass, with all bands and valleys, is 14.2 mₑ. At the edge's own wavevector, the next band lies 0.32 eV lower. Among the states within 0.1 eV of the edge, that vertical distance falls to about 0.04 eV."]}, "run_times": {"this_property": ["r²SCAN single point with band energies, 5 runs (16 atoms, 72 k-points): from 12 s (bands at 85 k-points) to 31 s (bands at 301 k-points) on 16 vCPUs (AMD EPYC), summing to 1.7 min.", "BoltzTraP2, band interpolation and Boltzmann transport (16 atoms, 4 bands, 574 irreducible k-points): 8 s on 4 vCPUs (AMD EPYC).", "Together these used 28 vCPU-minutes."]}}